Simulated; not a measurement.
{"series": "Capture at the levels of P_Si–H_i in α-quartz SiO₂", "what_changes": "the charge", "about": "These values are gathered from the members' own records, and the series may have further members that aren't given here. A pair of members is compared in the methods that have both. The methods disagree on it if two put it in opposite orders, each by more than any stated margin, and it's otherwise too close to tell if one is within that margin. Signs are counted likewise. A percentage is null where the mean size is within the margin. Agreement between methods doesn't show that they're right.", "quantities": [{"quantity": "the level above the valence band, in eV", "methods_and_checks": ["DFT, in supercells of 120 to 224 sites, with the screened hybrid HSE06, r²SCAN with 1/ε∞ of exact exchange (DD-r²SCAN), the middle-range hybrid HISS and plain r²SCAN. Each has its own band edges and its own curves, along the line between the two charges' minima. A small v is a vacancy. HSE06's levels passed their lab check, missing 55 measured ones, mostly in Si, Ge and GaN, by 0.13 eV on average (10% of the gap), while HISS's and r²SCAN's failed it. HSE06's differences within a host missed by 0.14 eV, nearly their own mean size, its only three in oxides were about 0.4 eV too shallow, and no gate oxide or silicon nitride was checked."], "members": [{"member": "(+2/+1)", "note": "+1 is never the stable charge. Its own record has further notes. In P_Si–H_i(+1), P has left its site.", "HSE06": 3.83, "DD-r²SCAN": 5.43, "HISS": 4.58, "r²SCAN": 2.82}, {"member": "(0/-1)", "note": "-1 is never the stable charge. Its own record has further notes.", "HSE06": 7.36, "DD-r²SCAN": 9.18, "HISS": 8.23, "r²SCAN": 6.31}], "agreement": {"margin": 0.03, "all methods": {"on_each_member's_sign": {"disagree": 0}, "on_each_pair's_order": {"disagree": 0}}, "DD-r²SCAN against HSE06": {"on_each_member's_sign": {"disagree": 0}, "on_each_pair's_order": {"disagree": 0}, "mean_difference": 1.71, "mean_absolute_difference_as_percent_of_the_mean_size": 30.6, "mean_absolute_difference_in_changes_between_members_as_percent_of_their_mean_size": 6.2}, "HISS against HSE06": {"on_each_member's_sign": {"disagree": 0}, "on_each_pair's_order": {"disagree": 0}, "mean_difference": 0.81, "mean_absolute_difference_as_percent_of_the_mean_size": 14.5, "mean_absolute_difference_in_changes_between_members_as_percent_of_their_mean_size": 3.4}, "r²SCAN against HSE06": {"on_each_member's_sign": {"disagree": 0}, "on_each_pair's_order": {"disagree": 0}, "mean_difference": -1.03, "mean_absolute_difference_as_percent_of_the_mean_size": 18.4, "mean_absolute_difference_in_changes_between_members_as_percent_of_their_mean_size": 1.1}}}, {"quantity": "the mean of the two charges' relaxation energies, in eV", "methods_and_checks": ["DFT, in supercells of 120 to 224 sites, with the screened hybrid HSE06, r²SCAN with 1/ε∞ of exact exchange (DD-r²SCAN), the middle-range hybrid HISS and plain r²SCAN. Each has its own band edges and its own curves, along the line between the two charges' minima. A small v is a vacancy. These missed their lab check: 20 in HSE06, mostly in GaN, were too large by 0.17 eV on average (53% of their mean), as an offset and not a factor, though changes within a host were good to 28%."], "members": [{"member": "(+2/+1)", "note": "+1 is never the stable charge. Its own record has further notes. In P_Si–H_i(+1), P has left its site. HSE06's, DD-r²SCAN's, HISS's and r²SCAN's rest on an extended curve.", "HSE06": 4.69, "DD-r²SCAN": 4.93, "HISS": 4.87, "r²SCAN": 4.32}, {"member": "(0/-1)", "note": "-1 is never the stable charge. Its own record has further notes. HSE06's, DD-r²SCAN's, HISS's and r²SCAN's rest on an extended curve."}]}, {"quantity": "the classical barrier to capturing an electron, in eV, where the level is in the gap and the curves give one under 2.5", "methods_and_checks": ["DFT, in supercells of 120 to 224 sites, with the screened hybrid HSE06, r²SCAN with 1/ε∞ of exact exchange (DD-r²SCAN), the middle-range hybrid HISS and plain r²SCAN. Each has its own band edges and its own curves, along the line between the two charges' minima. A small v is a vacancy. These missed their lab check: half of 16 in HSE06 were 0.12 to 2.3 eV where the measured activation energy is under 0.09, so a high one doesn't show that the real capture is slow."], "members": [{"member": "(+2/+1)", "note": "+1 is never the stable charge. Its own record has further notes. In P_Si–H_i(+1), P has left its site. HSE06's is 0.0 to 0.1, by where the extension begins. DD-r²SCAN's and HISS's rest on an extended curve.", "DD-r²SCAN": 0.03, "HISS": 0.02}, {"member": "(0/-1)", "note": "-1 is never the stable charge. Its own record has further notes. DD-r²SCAN's and r²SCAN's rest on an extended curve."}]}]}